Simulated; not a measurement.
{"formula": "AmVSiO5", "space_group": "P-1", "property": "Bader charges", "method": {"name": "r²SCAN+U (U = 1 eV on V), with Bader's analysis of the density", "program": "our DFT code", "known_error": "In our tests on over 100 crystals, our DFT code's and VASP's mean charges of an element differed by 0.01 e in the median, and by about 0.3 e at most, in perchlorates, where our DFT code's match a calculation with all the electrons."}, "notes": ["Sites are numbered by element in the order of the structure's list, and are given only where an element's atoms differ by 0.05 e or more.", "A Bader charge is not an oxidation state: in a salt it's usually smaller, and in an alloy it also counts how the atoms share the space.", "Our own script averages the atoms' charges, and gives any maximum of the density on a bond between two like atoms of a non-metal or metalloid to those atoms.", "The values leave out spin–orbit coupling.", "The remaining notes are on the crystal's structure and ground state.", "Nearly all the compounds of Am from which the hull is built are copies of like elements' compounds, so a missing competing phase is likelier than usual.", "A partly filled 5f shell has several states in r²SCAN, and a calculation can end in one that is up to 0.1 eV per atom above the lowest, with another gap and another ranking of the magnetic orders. In our tests against measurement, r²SCAN bound trivalent americium too weakly, by about 0.8 eV for each Am atom, and tetravalent by 0.4. So it can make americium divalent where it really isn't.", "The ground state's moments on americium are the spins alone, without the orbital moments that spin–orbit coupling brings. In trivalent americium, the usual kind, the orbital moment cancels the spin, so americium may really have no moment.", "r²SCAN puts the filled 5f levels of americium too high and the empty ones too low, so the real gap may be much wider than r²SCAN's, as it was by 1.5 to 2 eV in our tests of three dioxides.", "r²SCAN+U can choose the wrong magnetic order, or give one to a crystal that really has none."], "structure": {"cell": {"a": 5.521, "b": 5.597, "c": 6.996, "alpha": 105.05, "beta": 101.88, "gamma": 106.81}, "sites": [["Am", "2i", 0.3408, 0.6877, 0.2349], ["V", "1a", 0, 0, 0], ["V", "1b", 0, 0, 0.5], ["Si", "2i", 0.3143, 0.673, 0.7429], ["O", "2i", 0.0649, 0.9123, 0.2406], ["O", "2i", 0.0925, 0.6687, 0.8655], ["O", "2i", 0.2684, 0.3757, 0.5934], ["O", "2i", 0.3112, 0.8668, 0.6033], ["O", "2i", 0.3987, 0.2393, 0.081]], "relaxed_in": "r²SCAN+U (U = 1 eV on V)", "starting_structure": "a guess, made by putting other elements into another crystal's structure, with its cell estimated from like compounds, by learned potentials and a fit to DFT's volumes"}, "values": {"mean_charges_e": {"Am": 2.09, "V": 2.02, "Si": 3.31, "O": -1.48}, "charges_of_unlike_sites_e": {"O1": -1.21, "O2": -1.55, "O3": -1.54, "O4": -1.56, "O5": -1.56}, "mean_basin_volumes_Å3": {"Am": 17.6, "V": 7.8, "Si": 2.8, "O": 13.4}}, "ground_state": {"method": "r²SCAN+U", "program": "our DFT code", "energy_above_hull_meV_per_atom": 0, "magnetic_order": "antiferromagnetic"}, "notes_on_the_results": {"notes": ["The remaining notes are on the crystal's structure and ground state.", "The crystal's relaxation began in space group C2/c with 16 atoms in the primitive cell, and didn't keep that symmetry."]}, "run_times": {"this_property": ["Our DFT code, r²SCAN+U single point with Bader charges (32 atoms, 120 k-points, spin-polarised): 52 s on 16 vCPUs (AMD EPYC)."]}}